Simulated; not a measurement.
{"formula": "AuSb5", "space_group": "C2/m", "property": "plasma frequency and Fermi velocity", "method": {"name": "r²SCAN+rVV10", "program": "The DFT code and BoltzTraP2 26.3.1", "known_error": "In our tests on 28 metals, its plasma frequencies missed the measured ones by 13% in the median and were mostly too high, most of all in the magnets Fe and FeSn, at 1.7 and 2.6 times the measured."}, "notes": ["BoltzTraP2 interpolated the bands from 7922 irreducible k-points. The sums over the Fermi surface are at 300 K, without spin–orbit coupling. The plasma frequency is Drude's, unscreened. All electrons are taken to have one mean free path λ, which isn't calculated. Correlations that make electrons heavier are left out."], "structure": {"cell": {"a": 12.714, "b": 4.236, "c": 7.309, "beta": 125.41}, "sites": [["Au", "2a", 0, 0, 0], ["Sb", "2d", 0, 0.5, 0.5], ["Sb", "4i", 0.1533, 0, 0.4579], ["Sb", "4i", 0.3342, 0, 0.9963]], "relaxed_in": "r²SCAN+rVV10", "starting_structure": "a calculated one from the Alexandria database"}, "values": {"plasma_frequency_eV": 7.5, "rms_fermi_velocity_1e5_m_per_s": 11.8, "resistivity_times_mean_free_path_1e-16_ohm_m2": 11.0, "lowest_plasma_frequency_eV": 6.7, "highest_plasma_frequency_eV": 7.93, "resistivity_times_mean_free_path_along_best_axis_1e-16_ohm_m2": 10.3, "resistivity_times_mean_free_path_along_worst_axis_1e-16_ohm_m2": 12.4}, "ground_state": {"method": "r²SCAN+rVV10", "program": "dft", "energy_above_hull_meV_per_atom": 51, "magnetic_order": "none"}, "notes_on_the_results": {"notes": ["The plasma frequency is 7.93 eV at 5° from a, 7.80 along b and 6.70 at 5° from the normal to the ab plane, with a root mean square of 7.50. On their own k-mesh, these sums have 0.41 states per eV and atom at the Fermi level.", "The resistivity times λ is 10.3 × 10⁻¹⁶ Ω m² at 6° from a, 10.4 along b and 12.4 at 6° from the normal to the ab plane, with a harmonic mean of 11.0."]}, "run_times": {"this_property": ["r²SCAN+rVV10 single point with band energies, 13 runs (6 atoms, 288 k-points): from 10 s (bands at 148 k-points) to 32 s (bands at 1,981 k-points) on 16 vCPUs (AMD EPYC), summing to 4.5 min.", "BoltzTraP2, band interpolation and Boltzmann transport, 4 runs (6 atoms, 4 bands): from 10 s (148 irreducible k-points) to 40 s (2,886 irreducible k-points) on 4 vCPUs (Intel Xeon), summing to 73 s.", "BoltzTraP2, band interpolation and Boltzmann transport (6 atoms, 4 bands, 7,922 irreducible k-points): 2.8 min on 32 vCPUs (AMD EPYC).", "Together these used 2.8 vCPU-hours."]}}